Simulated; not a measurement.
{"formula": "HfIrPdZn", "space_group": "F-43m", "property": "relaxed structure and formation energy", "method": {"name": "r²SCAN", "program": "dft", "known_error": "On alloys and other crystals with few anions or none in our tests, it missed measured formation enthalpies by 0.05 eV per atom and volumes by 1.5% on average. Its competing phases and elements may have used any of our builds. Put on one zero, their energies agreed within 0.13 meV per atom in nine of ten, but about one magnetic run in fifty ended in another state."}, "notes": ["A learned potential took the relaxation's first steps, and DFT finished it. No distortion of lower symmetry was looked for, except any that an order of spins or orbitals brings, so the crystal may be unstable against one.", "The values with spin–orbit coupling rest on a further run, with no atom moved. All the others leave it out.", "The hull is built from a list of measured and predicted phases of these elements, in the same method. Most of those were relaxed by a learned potential and then loosely by DFT, which in a few left the potential's cell as it was.", "In our tests the cohesive energies of 22 transition metals missed by 0.4 eV per atom on average, and a compound carries its elements' errors in proportion.", "The states at the Fermi level are averaged over about 0.1 eV.", "Our list of phases has no other structure of this formula, so none was compared."], "values": {"formation_energy_eV_per_atom": -0.745, "energy_above_hull_meV_per_atom": 80, "cohesive_energy_eV_per_atom": 5.51, "band_gap_eV": 0.0, "states_at_fermi_level_per_eV_per_atom": 0.46, "unenhanced_sommerfeld_coefficient_mJ_per_K2_per_mol_of_atoms": 1.07, "density_g_per_cm3": 14.3, "volume_Å3_per_atom": 15.75, "magnetic_order": "none", "formation_energy_with_spin_orbit_eV_per_atom": -0.738, "band_gap_with_spin_orbit_eV": 0.0, "states_at_fermi_level_with_spin_orbit_per_eV_per_atom": 0.49, "dimensions_of_bonding": 3, "is_polar": false, "nearest_neighbours_Å": {"Hf–Ir": 2.73, "Hf–Pd": 2.73, "Ir–Zn": 2.73}, "neighbours": {"Hf": "4 Ir at 2.73 Å, 4 Pd at 2.73 Å and 6 Zn at 3.16 Å", "Ir": "4 Hf at 2.73 Å, 4 Zn at 2.73 Å and 6 Pd at 3.16 Å", "Pd": "4 Hf at 2.73 Å, 4 Zn at 2.73 Å and 6 Ir at 3.16 Å", "Zn": "4 Ir at 2.73 Å, 4 Pd at 2.73 Å and 6 Hf at 3.16 Å"}, "lowest_mixture_of_other_formulas": [{"formula": "HfIr", "space_group": "Cmcm", "share_of_atoms": 0.5, "formation_energy_eV_per_atom": -1.053, "structure_is_by_analogy": true}, {"formula": "PdZn", "space_group": "P4/mmm", "share_of_atoms": 0.5, "formation_energy_eV_per_atom": -0.596, "structure_is_from": "the Materials Project"}], "energy_above_that_mixture_meV_per_atom": 80}, "structure": {"cell": {"a": 6.316}, "sites": [["Hf", "4a", 0, 0, 0], ["Ir", "4c", 0.25, 0.25, 0.25], ["Pd", "4d", 0.75, 0.75, 0.75], ["Zn", "4b", 0.5, 0.5, 0.5]], "relaxed_in": "r²SCAN", "before_relaxation": {"source": "a calculated one from the Alexandria database", "space_group": "F-43m", "cell": {"a": 6.365}, "sites": [["Hf", "4a", 0, 0, 0], ["Ir", "4c", 0.25, 0.25, 0.25], ["Pd", "4d", 0.75, 0.75, 0.75], ["Zn", "4b", 0.5, 0.5, 0.5]]}}, "notes_on_the_results": {"notes": ["The formation energy is relative to hcp Hf, fcc Ir, fcc Pd (ferromagnetic in r²SCAN, unlike the real metal; the moments lower that metal by about 10 meV per Pd atom) and hcp Zn.", "No lower state came from starting with parallel or opposed spins."]}, "run_times": {"relaxation_and_ground_state": ["The learned potential PET-MAD, first guess at the structure, which DFT may not use (4 atoms): 15 s on 4 vCPUs (Intel Xeon).", "r²SCAN single point, 7 runs: from 6 s (4 atoms, 8×8×8 k-mesh, light settings) to 25 s (8 atoms, 256 k-points, spin-polarised, light settings) on 4 vCPUs (Intel Xeon), summing to 94 s.", "r²SCAN relaxation, 2 runs (4 atoms, 5 steps): 13 s (9×9×9 k-mesh) and 28 s (15×15×15 k-mesh) on 4 vCPUs (Intel Xeon).", "r²SCAN single point with band energies (4 atoms, 9×9×9 k-mesh, bands at 132 k-points): 14 s on 4 vCPUs (Intel Xeon).", "r²SCAN single point with density of states (4 atoms, 13×13×13 k-mesh): 29 s on 4 vCPUs (Intel Xeon).", "r²SCAN+SOC single point with density of states (4 atoms, 13×13×13 k-mesh): 8 s on 16 vCPUs (AMD EPYC).", "Together these used 15 vCPU-minutes."]}}